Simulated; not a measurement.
{"formula": "Ti3Cu3Ga2", "space_group": "Pmmm", "property": "plasma frequency and Fermi velocity", "method": {"name": "r²SCAN", "program": "The DFT code and BoltzTraP2 26.3.1", "known_error": "In our tests on 28 metals, its plasma frequencies missed the measured ones by 13% in the median and were mostly too high, most of all in the magnets Fe and FeSn, at 1.7 and 2.6 times the measured."}, "notes": ["BoltzTraP2 interpolated the bands from 308 irreducible k-points. The sums over the Fermi surface are at 300 K, without spin–orbit coupling. The plasma frequency is Drude's, unscreened. All electrons are taken to have one mean free path λ, which isn't calculated. Correlations that make electrons heavier are left out.", "These are the figures of the magnetic order that is given, and can change much with that order.", "The remaining notes are on the crystal's structure and ground state.", "r²SCAN can give a metal moments that are too large, or that the real one lacks, and can choose the wrong order."], "caution": "The crystal's structure or ground state is in some doubt; see the notes after the results.", "values": {"plasma_frequency_eV": 3.74, "rms_fermi_velocity_1e5_m_per_s": 3.96, "resistivity_times_mean_free_path_1e-16_ohm_m2": 14.7, "lowest_plasma_frequency_eV": 3.38, "highest_plasma_frequency_eV": 4.11, "resistivity_times_mean_free_path_along_best_axis_1e-16_ohm_m2": 13.0, "resistivity_times_mean_free_path_along_worst_axis_1e-16_ohm_m2": 16.8, "spin_polarisation_of_current_percent": -6}, "structure": {"cell": {"a": 3.97, "b": 4.034, "c": 7.123}, "sites": [["Ti", "1a", 0, 0, 0], ["Ti", "1c", 0, 0, 0.5], ["Ti", "1f", 0.5, 0.5, 0], ["Cu", "1h", 0.5, 0.5, 0.5], ["Cu", "2r", 0, 0.5, 0.2649], ["Ga", "2s", 0.5, 0, 0.2622]], "relaxed_in": "r²SCAN", "starting_structure": "a calculated one from the Alexandria database"}, "ground_state": {"method": "r²SCAN", "program": "dft", "energy_above_hull_meV_per_atom": 80, "magnetic_order": "ferromagnetic", "kind_of_order_is_decided_in_this_method": false}, "notes_on_the_results": {"notes": ["The plasma frequency is 4.11 eV along b, 3.68 along a and 3.38 along c, with a root mean square of 3.74.", "The resistivity times λ is 13.0 × 10⁻¹⁶ Ω m² along b, 14.8 along a and 16.8 along c, with a harmonic mean of 14.7.", "The mean plasma frequency is 2.56 eV for the majority spin and 2.72 eV for the minority spin, which add in squares. In these sums the two spins have 0.25 and 0.24 states per eV and atom, with root-mean-square velocities of 3.80 and 4.13 × 10⁵ m/s. With one relaxation time, the current's spin polarisation is 6%, in favour of the minority spin.", "The remaining notes are on the crystal's structure and ground state.", "The magnetic order is undecided, since the lowest states are too close to rank with confidence."]}, "run_times": {"this_property": ["r²SCAN single point with band energies, 3 runs (8 atoms, 960 k-points, spin-polarised): from 20 s (bands at 308 k-points) to 25 s (bands at 320 k-points) on 16 vCPUs (AMD EPYC), summing to 69 s.", "BoltzTraP2, band interpolation and Boltzmann transport, 2 runs (8 atoms): 6 s (13 bands, 120 irreducible k-points) and 7 s (14 bands, 308 irreducible k-points) on 4 vCPUs (AMD EPYC).", "Together these used 19 vCPU-minutes."]}}